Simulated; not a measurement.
{"formula": "PbGa2Br8", "space_group": "C2/m", "property": "refractive index and optical absorption", "method": {"name": "r²SCAN+rVV10 by independent particles, moved to HSE06's gap, without excitons, local fields, phonons or spin–orbit coupling", "program": "dft", "known_error": "In our tests on 54 crystals with direct gaps over 1.2 eV, it missed the refractive index measured below the gap by 3% on average, while Abbe numbers were about a quarter too high, and absorption near the edge was often only half the measured."}, "notes": ["Local fields would lower the index and the absorption most for light polarised perpendicular to its chains. If p, d or f levels of Pb form a band edge, spin–orbit coupling mixes them, which can brighten a weak or forbidden transition, though not one that parity forbids, and can shrink the spread between polarisations.", "The onsets share the error of HSE06's gap. In our tests on ten halides of Tl or Pb, HSE06 without spin–orbit coupling missed the measured gap by 0.3 eV on average, either way.", "In our tests on five halides of Tl or Pb, HSE06's gap with the coupling was 0.4 to 1.0 eV narrower than the measured one.", "Coordinates of k are in the reciprocal axes of the conventional cell.", "The remaining notes are on the crystal's structure and ground state.", "Without spin–orbit coupling, the gap in r²SCAN+rVV10 of a halide of Tl or Pb is typically about 10% too narrow.", "With spin–orbit coupling a gap in r²SCAN+rVV10 is usually too narrow, so it needn't be nearer the real one than the gap without."], "caution": "Some of these results are doubtful; see the notes after them.", "structure": {"cell": {"a": 14.122, "b": 8.022, "c": 6.66, "beta": 96.64}, "sites": [["Pb", "2a", 0, 0, 0], ["Ga", "4i", 0.1854, 0, 0.6333], ["Br", "4i", 0.1849, 0, 0.2791], ["Br", "4i", 0.3413, 0, 0.7748], ["Br", "8j", 0.0983, 0.2331, 0.73]], "relaxed_in": "r²SCAN+rVV10", "starting_structure": "a calculated one from the Open Quantum Materials Database"}, "values": {"refractive_index_at_long_wavelengths": 1.92, "electronic_permittivity": 3.68, "refractive_index_at_589_nm": 1.98, "refractive_index_at_589_nm_by_polarisation": {"along b": 1.91, "at 23° from c": 1.99, "at 17° from a": 2.02}, "birefringence_at_long_wavelengths": 0.097, "birefringence_at_589_nm": 0.11, "abbe_number": 22, "onset_of_direct_absorption_at_1_per_μm_eV": 4.39, "onset_above_band_gap_eV": 0.25, "onset_of_direct_absorption_at_10_per_μm_eV": 4.68, "direct_absorption_at_589_nm_per_μm": 0, "efficiency_of_an_ideal_solar_cell_0.5_μm_thick_by_direct_absorption_percent": 0.0}, "ground_state": {"method": "r²SCAN+rVV10", "program": "dft", "energy_above_hull_meV_per_atom": 21, "magnetic_order": "none"}, "notes_on_the_results": {"notes": ["Every transition is moved up by 0.73 eV, which makes the least direct gap 4.35 eV, as in HSE06. The band gap in HSE06 is 4.14 eV, and without phonons nothing is absorbed between the two.", "The transition across r²SCAN+rVV10's least direct gap, at a point near k = (0.03, 0, 0.14), is weak: its Kane energy 2|p|²/m is 0.42 eV, as a mean over polarisations. The first transition at that point whose mean Kane energy is 1 eV or more lies 1.02 eV higher.", "Some polarisation reaches 1 per μm at 4.35 eV, and at 4.59 eV all of them do, a spread of 0.24 eV. The first polarisation lies at 23° from c and the last at 39° from c, 62° apart.", "Up to 11 eV, the mean ε₂, smoothed by 0.1 eV, has peaks of 5.3 at 5.9 eV, 4.3 at 7.7 eV and 4.4 at 9.9 eV.", "Spin–orbit coupling, which is left out, narrows the least direct gap by 0.44 eV, and may move the onsets by as much.", "The remaining notes are on the crystal's structure and ground state.", "The crystal's relaxation moved far from the starting structure.", "The crystal lies 21 meV per atom above another structure of this formula, one from Alexandria in space group C2/c."]}, "run_times": {"this_property": ["HSE06 single point with band energies (11 atoms, 18 k-points, bands at 7 k-points): 18 s on 16 vCPUs (Intel Xeon).", "r²SCAN+rVV10 single point with independent-particle optics (11 atoms, 48 k-points, 24-point k-mesh for the optics, 113 bands, k·p interpolation between the k-points): 88 s on 4 vCPUs (Intel Xeon).", "r²SCAN+rVV10 single point with independent-particle optics (11 atoms, 48 k-points, 1 k-point for the optics, 31 empty bands): 47 s on 4 vCPUs (Intel Xeon).", "Together these used 14 vCPU-minutes."]}}